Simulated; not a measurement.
{"fragment": "IrF", "formula": "IrF", "covered_by": "C*, 4 in the cell, or 3.9 a nm²", "face": "Ir(111)", "about": "Part of a network of reactions for the thermal atomic layer deposition of Ir on itself. The slab was cut from the crystal at rev-vdW-DF2's lattice (a = 3.859 Å), and is 11.1 Å thick, with its lowest 67% of atoms held. In rev-vdW-DF2's tests of this slab with Cl, CO and an adatom, a finer k-mesh than the energies' moved an energy of adsorption by up to 0.02 eV (1.0%), a wider cell (where the site was the same) by 0.05 eV (2.3%), and more held layers by 0.06 eV (2.9%), where the percentages are of those energies' mean size.", "method": "Plane-wave PAW DFT in our DFT code. rev-vdW-DF2 made the structures and vibrations, from starts that learned potentials proposed, and r²SCAN+rVV10, optB88-vdW and RPBE are single points on those structures. optB88-vdW is close kin to rev-vdW-DF2, so their agreement shows little. RPBE has no dispersion, so it binds large fragments too weakly, to the slab and to each other. A star marks what is adsorbed. Energies are electronic, with no zero-point energy unless they say so. PET-MAD ran with D3 dispersion. The slab is Ir96, with its lowest 64 atoms held, in a cell of 1.03 nm² by 27.5 Å, with a dipole correction. Its k-mesh is 2×2 shifted for structures and 3×3 shifted for energies, which are extrapolated from a Gaussian smearing of 0.2 eV. Each energy had a search for lower electronic states. rev-vdW-DF2's also tested for a magnet, and the other methods have spin only where it found one. In a bond or a structure the slab's atoms are marked (s) and the layer's (l), and z is from the slab's highest atom under the layer alone. Atoms count as bonded within 1.22 times the sum of their covalent radii plus 0.1 Å, and hollows of different stacking aren't told apart. Wavenumbers are with the slab held still, so by the reduced mass the stretch of a bond to one of its atoms is too low, by up to about half where that atom is much the lighter. The layer is held still too, so the stretch of a heavy atom's bond to one of its light atoms can be several times too low. The layer's copies are spectators, and whatever the equation names is added to them. Every structure has that same count, which stay whole on the slab but are arranged anew, and its energy is taken against the layer alone, as its own search arranged it, which needn't be the lowest way. What is added can squeeze the spectators into the rest of a small cell, which can cost more than on a wide face at this coverage. Only a metal atom that is added, bare or in a complex, may bond to spectators, and not if one of its ligands is their like. Any other bond to one counts as another species, and so as another step. Whether such a layer would form, or last at a process's temperature, isn't tested here.", "the_layer_alone_in_rev-vdW-DF2": {"copies_by_their_bonds": {"C to 3 Ir": 4}}, "known_errors": ["Against 9 binding energies of H, O and small molecules on Ru, Rh and Ir, derived from measurements, the mean absolute error was 0.33 eV (29% of the mean size) in rev-vdW-DF2, 0.49 (43%) in r²SCAN+rVV10, 0.33 (29%) in optB88-vdW and 0.29 (25%) in RPBE. In rev-vdW-DF2, all of them were too strong. RPBE's error is mostly that of NH₃ and two alkanes, which it binds too weakly or not at all. In rev-vdW-DF2, 7 differences between them of over 0.2 eV (0.61 on average) were 25% off, and 100% had the right sign. So rev-vdW-DF2 missed our pass mark (0.2 eV and 25%, with differences under 50% off and 85% right in sign). Trends between faces are barely tested. No measured case had a halogen, a precursor or a large ligand, or was on Mo or a compound.", "In all 26 whole reactions that were checked against tabulated enthalpies (of metal halides, carbonyls and RuO₄), all four methods put the way from the gaseous precursor to the film too far uphill, by a mean 1.6 to 1.9 eV a molecule (47% to 57% of the mean size). Their spread doesn't show this error, and how it's shared among the steps is unknown.", "That check is of clean faces. Among spectators only two values were checked, water's binding among O on Ru and CO's barrier to burning among O on Rh (with 0.44 of a layer, against the measured 0.5), and the mean absolute error was 0.18 eV (20% of the mean size) in rev-vdW-DF2, 0.33 (37%) in r²SCAN+rVV10, 0.18 (21%) in optB88-vdW and 0.27 (30%) in RPBE. These are too few for a pass.", "A lower arrangement may exist. A fragment that is no step's reactant has seldom had such a start.", "Of 161 random states and tops on covered faces, a search twice as long from another seed found one lower by over 0.1 eV for 29 (18%), by 1.12 eV at most, and only a higher one for 25. It found one for 1 of the 2 that had none.", "In 14 random cases with no spin in the narrower cells, VASP's r²SCAN+rVV10 gave the saddles' heights over their two ends within 0.008 eV of this program's on average (1.0% of their mean size), and 0.04 eV at worst."], "search": "The learned potential PET-MAD relaxed 56 starts, and then 32 changes to the lowest. Another learned potential relaxed the lowest again. DFT relaxed 2 of the proposed structures.", "reaction": "Ir(solid) + HF(g) → IrF* + 0.5 H2(g)", "its_energy_eV": {"covered": {"rev-vdW-DF2": 0.64, "r²SCAN+rVV10": 0.64, "optB88-vdW": 0.52, "RPBE": 0.6, "range": "0.12 eV, 20% of their mean size (0.12 eV without RPBE)", "signs": "agree"}, "clean": {"rev-vdW-DF2": 0.7, "r²SCAN+rVV10": 0.65, "optB88-vdW": 0.57, "RPBE": 0.7}}, "rise_from_the_clean_face_eV": {"rev-vdW-DF2": -0.06, "r²SCAN+rVV10": -0.02, "optB88-vdW": -0.06, "RPBE": -0.1, "range": "0.08 eV, of values near zero (0.04 eV without RPBE)", "signs": "too near zero to tell"}, "in_rev-vdW-DF2": {"bonded": "Ir to 3 Ir; Ir to a spectator's C", "bonded_on_the_clean_face": "Ir to 3 Ir", "bonds_to_the_slab_Å": {"Ir1–Ir(s)": [2.6, 2.68, 2.68]}, "own_bonds_Å": {"Ir1–F2": 1.88}, "bader_charge_e": 0.05, "bader_charges_e": {"Ir1": 0.6, "F2": -0.55}, "work_function_eV": {"the_layer_alone": 5.92, "with_it": 6.18}, "wavenumbers_cm-1": "46 69 112 125 192 617", "to_the_nearest_spectators_Å": ["Ir1–C(l) 1.88", "Ir1–C(l) 4.28", "Ir1–C(l) 4.29"], "structure_Å": "Ir1 0.00 0.00 2.09; F2 0.68 0.37 3.80; Ir(s) -0.02 -1.62 -0.05; Ir(s) -1.43 0.84 -0.02; Ir(s) 1.32 0.74 -0.03; C(l) -1.44 -0.83 1.20; C(l) 1.32 3.93 1.05; C(l) 2.69 -3.18 1.05"}, "run_times": ["a search for a fragment's layers with the learned potential PET-MAD (116 atoms): 1,825 s on 16 vCPUs (AMD EPYC).", "anneals by molecular dynamics, and relaxations with a learned potential, and not DFT (100 atoms): 67 s on one shared H100.", "relaxations with a learned potential, and not DFT, 2 runs (100 to 102 atoms): 1 s each on one shared H100.", "rev-vdW-DF2 relaxation of a slab in our DFT code, 6 runs (100 to 102 atoms): 61 to 221 s each on 16 vCPUs (AMD EPYC, Intel Xeon).", "rev-vdW-DF2 single point on a slab in our DFT code, with a search for lower electronic states, 3 runs (100 to 102 atoms): 84 to 837 s each on 16 vCPUs (AMD EPYC, Intel Xeon).", "a search for a fragment's poses with the learned potential PET-MAD (98 atoms): 135 s on 16 vCPUs (AMD EPYC).", "a search for a fragment's poses among spectators with the learned potential PET-MAD (102 atoms): 148 s on 16 vCPUs (Intel Xeon).", "r²SCAN+rVV10 single point on a slab in our DFT code, with a search for lower electronic states, 2 runs (100 to 102 atoms): 222 to 338 s each on 16 vCPUs (AMD EPYC).", "optB88-vdW single point on a slab in our DFT code, with a search for lower electronic states, 2 runs (100 to 102 atoms): 59 to 119 s each on 16 vCPUs (AMD EPYC, Intel Xeon).", "RPBE single point on a slab in our DFT code, with a search for lower electronic states, 2 runs (100 to 102 atoms): 48 to 69 s each on 16 vCPUs (AMD EPYC).", "rev-vdW-DF2 force constants of an adsorbate by finite differences in our DFT code (102 atoms): 405 s on 16 vCPUs (AMD EPYC)."]}